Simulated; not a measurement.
{"formula": "MoCr3N", "space_group": "Pm-3m", "property": "electric field gradients and quadrupole couplings", "method": {"name": "r²SCAN", "program": "dft", "known_error": "In our tests on 74 crystals, none a known magnet or with a U, 83 quadrupole couplings lay typically 10% from the measured ones, but small ones can be far off, and in four salts with nearly degenerate d orbitals Fe's Mössbauer splittings were mostly 1.6 to 3 times too large."}, "notes": ["The gradients are for atoms at rest. Vzz is the tensor's principal value of largest size. A coupling is the size of eQVzz/h, for the isotope's tabulated quadrupole moment Q (Stone, IAEA, INDC(NDS)-0833, 2021).", "The gradients are those of the magnetic state, whose order, uneven filling of the orbitals or slight distortion can give a site a gradient or an asymmetry that the structure's symmetry forbids. Where it makes a site's atoms differ, the largest is given. An NQR line leaves out the hyperfine field of that order, which would split it.", "The remaining notes are on the crystal's structure and ground state.", "r²SCAN can give a metal moments that are too large, or that the real one lacks, and can choose the wrong order."], "caution": "Some of these results are doubtful; see the notes after them.", "values": {"sites": {"Mo": {"Vzz_1e21_V_per_m2": -0.12, "asymmetry": 0.0, "isotope": "95Mo", "quadrupole_coupling_size_MHz": 0.062, "highest_NQR_line_MHz": 0.019}, "Cr": {"Vzz_1e21_V_per_m2": -3.41, "asymmetry": 0.1, "Vzz_axis": "at 19° to its shortest bond (to N)", "isotope": "53Cr", "quadrupole_coupling_size_MHz": 12.4, "highest_NQR_line_MHz": 6.19}, "N": {"Vzz_1e21_V_per_m2": 0.04, "asymmetry": 0.0, "isotope": "14N", "quadrupole_coupling_size_MHz": 0.022, "highest_NQR_line_MHz": 0.016}}}, "structure": {"cell": {"a": 3.872}, "sites": [["Mo", "1a", 0, 0, 0], ["Cr", "3c", 0, 0.5, 0.5], ["N", "1b", 0.5, 0.5, 0.5]], "relaxed_in": "r²SCAN", "starting_structure": "a calculated one from the Alexandria database"}, "ground_state": {"method": "r²SCAN", "program": "dft", "energy_above_hull_meV_per_atom": 319, "magnetic_order": "antiferromagnetic"}, "notes_on_the_results": {"notes": ["Among the atoms of Cr, Vzz lies along 3 different directions.", "By Löwdin's projections, Cr's d orbitals hold 5.06 electrons, and dxy + dx²−y² − (dxz + dyz)/2 − dz² is +0.17, with z along the axis of Vzz. These counts move charge from anions to cations, so they compare only between sites with like neighbours, and to about 0.03 electron. A positive imbalance makes Vzz more positive, but uneven p orbitals, which aren't counted, often outweigh it.", "At Mo and N, a coarser mesh of k-points may change the gradient by up to a quarter, or by 0.04 × 10²¹ V/m² where it is small."]}, "run_times": {"this_property": ["r²SCAN single point with electric field gradients, 2 runs (10 atoms, spin-polarised): 85 s (12×12×12 k-mesh) and 2.2 min (15×15×15 k-mesh) on 16 vCPUs (Intel Xeon).", "r²SCAN single point (10 atoms, 9×9×9 k-mesh, spin-polarised): 23 s on 16 vCPUs (AMD EPYC).", "Together these used 64 vCPU-minutes."]}}